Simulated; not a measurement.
{"formula": "CaYGa2Al2", "space_group": "P-3m1", "property": "plasma frequency and Fermi velocity", "method": {"name": "r²SCAN", "program": "The DFT code and BoltzTraP2 26.3.1", "known_error": "In our tests on 28 metals, its plasma frequencies missed the measured ones by 13% in the median and were mostly too high, most of all in the magnets Fe and FeSn, at 1.7 and 2.6 times the measured."}, "notes": ["BoltzTraP2 interpolated the bands from 192 irreducible k-points. The sums over the Fermi surface are at 300 K, without spin–orbit coupling. The plasma frequency is Drude's, unscreened. All electrons are taken to have one mean free path λ, which isn't calculated. Correlations that make electrons heavier are left out."], "values": {"plasma_frequency_eV": 3.58, "rms_fermi_velocity_1e5_m_per_s": 5.87, "resistivity_times_mean_free_path_1e-16_ohm_m2": 23.8, "lowest_plasma_frequency_eV": 2.54, "highest_plasma_frequency_eV": 3.99, "resistivity_times_mean_free_path_along_best_axis_1e-16_ohm_m2": 19.4, "resistivity_times_mean_free_path_along_worst_axis_1e-16_ohm_m2": 43.5}, "structure": {"cell": {"a": 4.271, "c": 8.617}, "sites": [["Ca", "1a", 0, 0, 0], ["Y", "1b", 0, 0, 0.5], ["Ga", "2d", "1/3", "2/3", 0.2667], ["Al", "2d", "1/3", "2/3", 0.7365]], "relaxed_in": "r²SCAN", "starting_structure": "a calculated one from the Alexandria database"}, "ground_state": {"method": "r²SCAN", "program": "dft", "energy_above_hull_meV_per_atom": 49, "magnetic_order": "none"}, "notes_on_the_results": {"notes": ["The plasma frequency is 3.99 eV in the ab plane and 2.54 along c, with a root mean square of 3.58. On their own k-mesh, these sums have 0.32 states per eV and atom at the Fermi level.", "The resistivity times λ is 19.4 × 10⁻¹⁶ Ω m² in the ab plane and 43.5 along c, with a harmonic mean of 23.8."]}, "run_times": {"this_property": ["r²SCAN single point with band energies, 2 runs (6 atoms, 405 k-points): 13 s (bands at 69 k-points) and 15 s (bands at 192 k-points) on 4 vCPUs (AMD EPYC).", "r²SCAN single point with band energies (6 atoms, 405 k-points, bands at 320 k-points): 8 s on 16 vCPUs (AMD EPYC).", "BoltzTraP2, band interpolation and Boltzmann transport, 2 runs (6 atoms, 6 bands): 7 s (69 irreducible k-points) and 8 s (192 irreducible k-points) on 4 vCPUs (AMD EPYC).", "Together these used 5.0 vCPU-minutes."]}}